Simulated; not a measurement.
{"formula": "C9H8BrIOSe", "space_group": "P2_1", "property": "effective masses", "method": {"name": "r²SCAN+rVV10 without spin–orbit coupling or phonons, as the bare bands' conductivity masses, averaged over each edge's carriers at 300 K", "program": "The DFT code and BoltzTraP2 26.3.1"}, "notes": ["A carrier's mass is the harmonic mean over directions.", "The distance to the next band is the least at one k-point, among the states within 0.1 eV of the edge.", "Coordinates of k are in the reciprocal axes of the conventional cell.", "The remaining notes are on the crystal's structure and ground state.", "In a crystal of molecules, the gap in r²SCAN+rVV10 was typically 35 to 45% narrower than by G₀W₀ in our tests."], "values": {"electron_mass_mₑ": 4.2, "electron_masses_by_direction_mₑ": {"at 4° from a": 2.3, "at 4° from the normal to the ab plane": 5.7, "along b": 11}, "electron_density_of_states_mass_mₑ": 4.4, "effective_density_of_conduction_states_at_300_K_per_cm3": 2.3e+20, "conduction_bottom_at": "Γ", "distance_to_the_next_conduction_band_eV": 0.0, "hole_mass_mₑ": 4.1, "hole_masses_by_direction_mₑ": {"along b": 1.6, "at 11° from [10−1]": 14, "at 9° from [101]": 27}, "hole_density_of_states_mass_mₑ": 3.8, "effective_density_of_valence_states_at_300_K_per_cm3": 1.9e+20, "valence_top_at": "zone-boundary point k = (0, 0, 0.5)", "distance_to_the_next_valence_band_eV": 0.1}, "structure": {"cell": {"a": 11.616, "b": 4.149, "c": 11.968, "beta": 108.87}, "sites": [["C", "2a", 0.0075, 0, 0.1994], ["C", "2a", 0.0224, 0.2658, 0.628], ["C", "2a", 0.0533, 0.8371, 0.3063], ["C", "2a", 0.1151, 0.5842, 0.8436], ["C", "2a", 0.1437, 0.357, 0.671], ["C", "2a", 0.1917, 0.5126, 0.7786], ["C", "2a", 0.2492, 0.2237, 0.236], ["C", "2a", 0.3622, 0.2435, 0.2325], ["C", "2a", 0.47, 0.3708, 0.3288], ["H", "2a", 0.0134, 0.6415, 0.4556], ["H", "2a", 0.1513, 0.7107, 0.9269], ["H", "2a", 0.1482, 0.7673, 0.3401], ["H", "2a", 0.2321, 0.2919, 0.3168], ["H", "2a", 0.2867, 0.5818, 0.8111], ["H", "2a", 0.4508, 0.7158, 0.6617], ["H", "2a", 0.4933, 0.6099, 0.3034], ["H", "2a", 0.5141, 0.0859, 0.5195], ["O", "2a", 0.4452, 0.3901, 0.4376], ["Se", "2a", 0.111, 0.1063, 0.1086], ["I", "2a", 0.4069, 0.1064, 0.0822], ["Br", "2a", 0.2452, 0.2738, 0.5771]], "relaxed_in": "r²SCAN+rVV10", "starting_structure": "a measured one from the Crystallography Open Database"}, "ground_state": {"method": "r²SCAN+rVV10", "program": "dft", "energy_above_hull_meV_per_atom": 262, "magnetic_order": "none"}, "notes_on_the_results": {"notes": ["The remaining notes are on the crystal's structure and ground state.", "Its volume ends 7% smaller than in the measured structure from which it began. The calculation leaves out thermal and zero-point expansion."], "on_the_method": {"known_error": "We have no test on crystals of molecules or on bands as narrow as its electrons' and holes', whose masses depend strongly on the functional, and whose real carriers often hop as small polarons."}}, "run_times": {"this_property": ["r²SCAN+rVV10 single point with band energies, 5 runs (42 atoms, 18 k-points): from 28 s (bands at 30 k-points) to 1.9 min (bands at 260 k-points) on 16 vCPUs, summing to 6.3 min.", "BoltzTraP2, band interpolation and Boltzmann transport (42 atoms, 5 bands, 470 irreducible k-points): 3 s on 4 vCPUs (AMD EPYC).", "Together these used 1.7 vCPU-hours."]}}